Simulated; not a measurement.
{"formula": "TaPtSe5", "space_group": "Cmcm", "property": "electric field gradients and quadrupole couplings", "method": {"name": "r²SCAN+rVV10", "program": "dft", "known_error": "In our tests on 74 crystals, 83 quadrupole couplings of various elements lay typically 10% from the measured ones, and within 25% four times in five, though small ones can be far off."}, "notes": ["The gradients are for atoms at rest. Vzz is the tensor's principal value of largest size. A coupling is the size of eQVzz/h, for the isotope's tabulated quadrupole moment Q (Stone, IAEA, INDC(NDS)-0833, 2021). A site's number counts its element's sites in the structure's order.", "Spin–orbit coupling is left out, which can move the gradients at and beside Pt and Ta. In our tests it moved some heavy elements' by next to nothing, and Bi's in Bi₂Se₃ by over half."], "caution": "Some of these results are doubtful; see the notes after them.", "values": {"sites": {"Pt": {"Vzz_1e21_V_per_m2": null}, "Ta": {"Vzz_1e21_V_per_m2": -6.51, "asymmetry": 0.76, "Vzz_axis": "along c", "isotope": "181Ta", "quadrupole_coupling_size_MHz": 499, "highest_NQR_line_MHz": 100}, "Se1": {"Vzz_1e21_V_per_m2": 13.3, "asymmetry": 0.97}, "Se2": {"Vzz_1e21_V_per_m2": 16.7, "asymmetry": 0.12}, "Se3": {"Vzz_1e21_V_per_m2": -23.6, "asymmetry": 0.14}}}, "structure": {"cell": {"a": 3.51, "b": 12.692, "c": 14.294}, "sites": [["Pt", "4a", 0, 0, 0], ["Ta", "4c", 0, 0.4947, 0.25], ["Se", "4c", 0, 0.8418, 0.25], ["Se", "8f", 0, 0.1027, 0.1483], ["Se", "8f", 0, 0.3923, 0.0809]], "relaxed_in": "r²SCAN+rVV10", "starting_structure": "a guess, made by putting other elements into another crystal's structure, and relaxing or resizing it with learned potentials"}, "ground_state": {"method": "r²SCAN+rVV10", "program": "dft", "energy_above_hull_meV_per_atom": 24, "magnetic_order": "none"}, "notes_on_the_results": {"notes": ["In 10²¹ V/m², Vzz comes out as −4.3 (asymmetry 0.47) at Pt. That isn't given as a value, since it's what is left of large parts that cancel, on which our codes have disagreed.", "By Löwdin's projections, Ta's d orbitals hold 3.74 electrons, and dxy + dx²−y² − (dxz + dyz)/2 − dz² is −0.15, with z along the axis of Vzz. These counts move charge from anions to cations, so they compare only between sites with like neighbours, and to about 0.03 electron. A positive imbalance makes Vzz more positive, but uneven p orbitals, which aren't counted, often outweigh it.", "At Se1, Se2 and Se3, a coarser mesh of k-points may change the gradient by up to a quarter, or by 0.04 × 10²¹ V/m² where it is small.", "Where the asymmetry is near 1, Vzz's sign and axis say little."]}, "run_times": {"this_property": ["r²SCAN+rVV10 single point with electric field gradients, 2 runs (14 atoms): 18 s (324 k-points) and 30 s (648 k-points) on 16 vCPUs (AMD EPYC).", "r²SCAN+rVV10 single point (14 atoms, 324 k-points): 28 s on 16 vCPUs (AMD EPYC).", "Together these used 20 vCPU-minutes."]}}